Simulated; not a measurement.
{"formula": "Ca6Al2Sn", "space_group": "Immm", "property": "orbital make-up of the electronic states", "method": {"name": "r²SCAN, with Löwdin's projections of the states", "program": "our DFT code", "known_error": "In our tests on 61 crystals, our DFT code and VASP agreed within 0.05 eV on a centre and 1 point on a share nine times in ten, but another choice of orbitals often changes a share by 10 to 60% of itself, and typically moves a centre by 0.1 eV, or by 0.3 for an early metal's d and 0.7 for a metal's p."}, "notes": ["Our DFT code projects the states on free atoms' orbitals, made orthogonal by Löwdin's method, and our own script averages over energy, so counts and shares are approximate.", "The values leave out spin–orbit coupling."], "caution": "Some of these results are doubtful; see the notes after them.", "values": {"filled_shells": null, "shares_at_the_fermi_level_percent": null}, "structure": {"cell": {"a": 10.173, "b": 10.17, "c": 11.125}, "sites": [["Ca", "8l", 0, 0.2033, 0.1686], ["Ca", "8m", 0.3001, 0, 0.2458], ["Ca", "8n", 0.3181, 0.2728, 0], ["Al", "4e", 0.1466, 0, 0], ["Al", "4i", 0, 0, 0.3836], ["Sn", "2b", 0, 0.5, 0.5], ["Sn", "2d", 0.5, 0, 0.5]], "relaxed_in": "r²SCAN", "starting_structure": "a calculated one from the Alexandria database"}, "ground_state": {"method": "r²SCAN", "program": "our DFT code", "energy_above_hull_meV_per_atom": 67, "magnetic_order": "ferromagnetic", "kind_of_order_is_decided_in_this_method": false}, "notes_on_the_results": {"notes": ["A run for this analysis departs from the ground state's: a moment differs by 0.90 μB. So one of the two isn't converged, or they are in different states. For that reason its figures, which follow, don't count as the crystal's values. Filled states per atom, of the shells that this analysis covers, with their centre, and in brackets their mean energies around the 10% and the 90% mark: Al 3p, 3.2 electrons at −1.32 eV (−3.45 to −0.26); Sn 5s, 1.8 electrons at −6.95 eV (−7.35 to −4.14); Sn 5p, 4.2 electrons at −1.54 eV (−2.73 to −0.58). Energies are from the Fermi level, and states are counted down to −17 eV. A shell may have gaps between its marks, and a little weight in a distant band can pull either one far out.", "A run for this analysis departs from the ground state's: a moment differs by 0.90 μB. So one of the two isn't converged, or they are in different states. For that reason its figures, which follow, don't count as the crystal's values. States at the Fermi level, per eV and per atom of each element: Ca 3d 0.377, Al 3p 0.590, Sn 5s 0.008 and Sn 5p 0.144. So the states there are 51% Ca 3d, 27% Al 3p, 3% Sn 5p and 18% in other orbitals. The d shell of Ca is wide enough to take in part of its neighbours' states, so its share can be too high. All the states, of both spins, per eV and atom: 0.489 at the Fermi level. Below it they average 0.640 over 0.3 eV and 0.712 over 1.5 eV, and above it 0.798 and 0.694. Within 1.5 eV of the Fermi level, and averaged over about 0.1 eV, that density is highest (1.04) at +1.25 eV. It is lowest (0.44) at +0.70 eV.", "The remaining notes are on the crystal's structure and ground state.", "The magnetic order is undecided, since a rougher run with opposed spins, which are slight within the atomic spheres, ended near or below parallel spins and wasn't followed up. DFT often gives a metal weak moments that the real one lacks, so this one's may not be real."]}, "run_times": {"this_property": ["Our DFT code, r²SCAN single point with density of states, 8 runs (18 atoms, 9×9×9 k-mesh for the density of states, spin-polarised): from 2.0 min (5×5×5 k-mesh) to 5.5 min (8×8×8 k-mesh) on 16 vCPUs (AMD EPYC), summing to 31 min.", "Of these, the runs added for the analysis of the shells (methods run: r²SCAN) used 4.1 vCPU-hours.", "Of these, the runs added for the analysis of the Fermi level (methods run: r²SCAN) used 4.1 vCPU-hours.", "A calculation may also rest on runs that weren't added for it."]}}